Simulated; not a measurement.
{"property": "migration barrier of a dopant or an impurity", "host": "In2O3", "host_structure": "bixbyite", "guest": "Ru", "defect": "interstitial Ru", "charge": 4, "unpaired_electrons": 2, "choice_of_charge": "A rough first look in r²SCAN tried the charges +4, +3, +2 and +1, and set aside +1, for which it had no lowest form that held its carriers. This one was taken as the lowest of the rest over part of the gap. It needn't be the stable one at a given Fermi level.", "definition": "The highest point of the lowest path that was found on which the guest can travel without end in at least one direction, counted from the defect's lowest form (a form is a relaxed local minimum), at a fixed charge and spin. As for diffusion in equilibrium, the path needn't pass through that form, though a guest that starts there has to get out of it first. The guest may take a host atom's site while that atom stays beside it (within 3.3 Å for the lowest form, unless the path has a lower one, and about 4.7 Å on the way, or 0.3 Å more in the larger cell). It leaves out the energy to form the defect, and any trapping at others.", "method": "Plane-wave PAW DFT in our DFT code, on the host's r²SCAN lattice, with the supercell fixed and all atoms free. Forms were relaxed from many starts and joined by climbing-image elastic bands, in r²SCAN at 420 eV, in 80 sites with one mean-value k-point. The search then went on from its low forms and hops in 320 sites with one mean-value k-point. In all it took 269 relaxations and 162 bands in r²SCAN. r²SCAN's barrier is from single points on the deciding structures, at 520 eV with 2×2×2 k-points. HSE06's adds to each of those the change from r²SCAN to HSE06 in the 80-site cell, where both relaxed the forms and the bands. HSE06 had no search of its own. The number of unpaired electrons was held, and a path on which it changes could be lower. A charged cell has a uniform background, and no correction, which would nearly cancel in a barrier. There is no zero-point, thermal, spin–orbit or added dispersion term.", "known_errors": "Against measured barriers of interstitials, r²SCAN missed 13 in covalent semiconductors, mostly silicon, by 0.11 eV on average (at worst 0.75 too low); 5 of H, Li and He in TiO₂, SnO₂ and In₂O₃ by 0.42 eV on average (at worst 1.15 too low); and 10 loosely measured ones, most in nitrides, by 0.43 eV on average (at worst 1.15 too low). HSE06 did about as well. None was of a halogen or in HfO₂, ZrO₂ or Al₂O₃, and a measured barrier can include trapping or be along a harder direction. The search can miss a lower form or path. A second one, with other random starts and twice the effort, moved 3 of 97 barriers by over 0.1 eV. VASP, on the same structures, came within 0.02 eV of 18 r²SCAN barriers of closed-shell defects in hosts with a gap, on average, and 0.11 at worst.", "doubts": ["Some of these results are doubtful; see the notes after them."], "migration_barrier_eV": {"r2SCAN": 1.75, "HSE06": 1.58}, "r2SCAN_barrier_is_for_travel": "in all three dimensions", "directions": {"about": "These are r²SCAN's as relaxed, and those by extent count from form A. Directions and planes are in the conventional cell, and stand for their equivalents, which together may span more dimensions than one path does. All but the lowest had a lighter search, and so are upper bounds.", "r2SCAN_barriers_by_extent_of_travel_eV": {"in all three dimensions": 1.76}}, "path": {"about": "Structures and energies here are r²SCAN's as relaxed, before the final single points, and energies count from form A. A letter stands for all of a form's copies by symmetry, and a hop may be taken either way. Up to five of the lowest forms are listed, with those on the path. Other atoms than those named may lie well off their sites.", "forms": {"A": {"r2SCAN_energy_eV": 0.0, "is": "Ru between the sites. Nearest to the guest are 6 O at 1.92 to 2.18 Å."}, "B": {"r2SCAN_energy_eV": 0.59, "is": "Ru 0.3 Å from a site of In, with a displaced In atom 2.6 Å from it. Nearest to the guest are 3 O at 1.92 to 1.93 Å and 3 O at 2.18 Å."}, "C": {"r2SCAN_energy_eV": 0.67, "is": "Ru 0.3 Å from a site of In, with a displaced In atom 2.7 Å from it. Nearest to the guest are 6 O at 1.94 to 2.19 Å."}, "D": {"r2SCAN_energy_eV": 0.72, "is": "Ru between the sites. Nearest to the guest are 6 O at 1.95 to 2.06 Å."}, "E": {"r2SCAN_energy_eV": 1.15, "is": "Ru between the sites, with a displaced In atom 2.8 Å from it. Nearest to the guest are 3 O at 1.79 Å."}, "F": {"r2SCAN_energy_eV": 1.2, "is": "Ru between the sites. Nearest to the guest are 6 O at 1.91 to 2.14 Å."}, "G": {"r2SCAN_energy_eV": 1.23, "is": "Ru between the sites. Nearest to the guest are 4 O at 1.93 to 1.96 Å and 2 O at 2.18 Å."}}, "hops": [{"hop": 1, "between": ["A", "B"], "largest_moves": "Ru by 1.8 Å and In by 1.6 Å", "r2SCAN_energies_along_it_eV": [0.0, 0.29, 0.85, 1.17, 1.12, 0.59]}, {"hop": 2, "between": ["B", "F"], "largest_moves": "Ru by 1.4 Å and In by 1.3 Å", "r2SCAN_energies_along_it_eV": [0.59, 0.86, 1.21, 1.72, 1.53, 1.52, 1.2]}, {"hop": 3, "between": ["G", "F"], "largest_moves": "O by 1.2 Å, Ru by 1.1 Å and In by 1.0 Å", "r2SCAN_energies_along_it_eV": [1.23, 1.76, 1.65, 1.55, 1.43, 1.2], "is_the_highest": true, "its_moments_or_occupations_change_on_the_way": true}], "a_sequence_of_hops_that_repeats": [1, 2, 3, 3, 2, 1], "at_the_highest_saddle": "Nearest to the guest are 5 O at 1.86 to 2.11 Å."}, "other_spins_with_energies_over_this_lowest_form": [{"unpaired_electrons": 0, "is_a_closed_shell": true, "lowest_form_eV": {"r2SCAN_in_the_smaller_cell": 0.78}, "top_of_its_path_eV": {"r2SCAN_in_the_smaller_cell": 3.0}}], "r2SCAN_as_relaxed_by_sites_in_the_supercell_eV": {"80": 1.76, "320": 1.76, "80, for the larger cell's form and saddle": 1.77}, "structures": {"about": "The cells are the host's r²SCAN ones. The atoms are those within 4.5 Å of the guest, in Å from it, as r²SCAN relaxed them. The saddle needn't lie beside the lowest form.", "space_group": "Ia-3 (206)", "conventional_cell_ang": [[10.157, 0.0, 0.0], [0.0, 10.157, 0.0], [0.0, 0.0, 10.157]], "supercell_ang": [[-10.157, 10.157, 10.157], [10.157, -10.157, 10.157], [10.157, 10.157, -10.157]], "lowest_form": ["Ru 0.00 0.00 0.00", "O 0.09 0.07 1.92", "O 0.09 -2.00 -0.14", "O -0.20 0.12 -2.02", "O -2.04 0.14 -0.10", "O 2.10 -0.23 -0.12", "O 0.07 2.17 0.23", "In -1.63 -1.57 1.55", "In 1.85 1.53 1.32", "In 1.50 -1.39 -1.86", "In -1.40 1.88 -1.47", "O -0.26 -2.61 2.67", "O -2.71 -0.21 2.63", "O -2.67 -2.70 0.19", "O 2.51 0.20 -2.91", "O 0.17 2.89 -2.54", "O 2.88 2.55 -0.23", "In 1.32 -1.23 3.41", "O 2.83 0.18 2.63", "In -1.26 -3.41 -1.37", "In -3.45 1.36 1.22", "O 0.14 -2.63 -2.91", "O -2.69 2.92 -0.16", "In 0.99 -3.81 1.25", "In -3.84 -1.25 -1.03", "O 2.47 -2.60 2.16", "In 3.83 -1.21 1.22", "In -1.33 1.04 3.84", "O -2.62 -2.15 -2.52", "In 3.85 1.04 -1.39", "O -2.19 2.51 2.60", "In 1.34 3.89 -1.04", "In 1.02 1.39 -3.88", "In -1.26 3.87 1.21", "In -1.25 -1.25 -3.90"], "highest_saddle": ["Ru 0.00 0.00 0.00", "O -0.82 1.50 -0.74", "O -0.45 -1.18 1.42", "O 1.40 -1.27 -0.59", "O 1.27 0.90 1.25", "O -1.15 -1.26 -1.24", "In 0.62 0.05 -2.55", "In -2.70 -0.22 -0.15", "O 1.92 1.31 -1.40", "In 0.09 -2.90 0.04", "In 0.85 2.77 0.01", "In 3.09 0.00 0.00", "In 0.46 -0.06 3.10", "O -3.10 1.20 1.39", "O -0.75 3.65 1.00", "O -0.75 0.99 -3.68", "O -3.48 -1.63 1.09", "O -3.64 1.03 -1.44", "O -1.14 1.25 3.67", "In -2.24 2.24 -2.63", "In -2.13 -2.34 2.65", "O 1.68 -1.16 -3.71", "O 1.67 -3.78 1.00", "O -1.16 -3.84 1.49", "In -2.10 2.79 2.54", "O 3.93 -1.37 1.43", "O 2.03 -1.39 3.70", "O -0.74 -4.17 -1.37", "In -2.14 -2.98 -2.54", "O -0.78 -1.51 4.13", "O 2.05 3.70 1.49"]}, "notes_on_the_results": {"doubts": ["The lowest form's or the saddle's largest moves, in the smaller cell and then in HSE06, add up to over 0.8 Å, so HSE06's value is less sure."]}, "warnings_in_any_run_including_those_set_aside": {"cutoff_below_recommended": "The cutoff of 420 eV is below the recommended 500 eV.", "changed_orbitals": "An atom's p, d or f electrons moved to other orbitals or atoms between two SCF runs.", "lost_moment": "An atom or the cell lost its initial magnetic moment.", "changed_spin": "The magnetic moment of an atom or the cell changed by 0.6 Bohr magnetons between two SCF runs.", "neb_electronic_states": "The barrier may be based on energies from two different electronic states.", "neb_end_point": "The last end point is at least 1.126 eV higher than another geometry on the same side of the energy maximum, so the barrier from this end point is underestimated."}, "run_times": ["a first look at one charge, with several r²SCAN relaxations side by side, in our DFT code (81 atoms): 412 s on 16 vCPUs (AMD EPYC).", "a stretch of the search, which is many r²SCAN relaxations and elastic bands, in our DFT code, 9 runs (81 atoms): 965 to 7,089 s each on 16 vCPUs (AMD EPYC, Intel Xeon).", "r²SCAN single point, in our DFT code, 7 runs (81 atoms): 14 to 34 s each on 16 vCPUs (AMD EPYC, Intel Xeon).", "a stretch of the search, which is many r²SCAN relaxations and elastic bands, in our DFT code, 5 runs (321 atoms): 6,268 to 7,917 s each on 32 vCPUs (AMD EPYC, Intel Xeon).", "r²SCAN single point, at the higher cutoff and on the finer mesh, in our DFT code, 3 runs (321 atoms): 678 to 881 s each on 32 vCPUs (AMD EPYC).", "relaxations in r²SCAN and then in HSE06, in our DFT code (81 atoms): 275 s on 16 vCPUs (AMD EPYC).", "elastic bands in r²SCAN and then in HSE06, with their ends' relaxations, in our DFT code, 2 runs (81 atoms): 1,313 to 2,470 s each on 16 vCPUs (AMD EPYC).", "HSE06 single point, in our DFT code (81 atoms): 130 s on 16 vCPUs (AMD EPYC)."]}